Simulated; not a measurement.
{"formula": "Hf4AuGeN2", "space_group": "P-6m2", "property": "plasma frequency and Fermi velocity", "method": {"name": "r²SCAN", "program": "The DFT code and BoltzTraP2 26.3.1", "known_error": "In our tests on 28 metals, its plasma frequencies missed the measured ones by 13% in the median and were mostly too high, most of all in the magnets Fe and FeSn, at 1.7 and 2.6 times the measured."}, "notes": ["BoltzTraP2 interpolated the bands from 2320 irreducible k-points. The sums over the Fermi surface are at 300 K, without spin–orbit coupling. The plasma frequency is Drude's, unscreened. All electrons are taken to have one mean free path λ, which isn't calculated. Correlations that make electrons heavier are left out."], "values": {"plasma_frequency_eV": 3.79, "rms_fermi_velocity_1e5_m_per_s": 5.09, "resistivity_times_mean_free_path_1e-16_ohm_m2": 19.3, "lowest_plasma_frequency_eV": 2.15, "highest_plasma_frequency_eV": 4.38, "resistivity_times_mean_free_path_along_best_axis_1e-16_ohm_m2": 15.0, "resistivity_times_mean_free_path_along_worst_axis_1e-16_ohm_m2": 46.3}, "structure": {"cell": {"a": 3.244, "c": 13.61}, "sites": [["Hf", "2g", 0, 0, 0.3462], ["Hf", "2h", "1/3", "2/3", 0.1625], ["Au", "1a", 0, 0, 0], ["Ge", "1d", "1/3", "2/3", 0.5], ["N", "2i", "2/3", "1/3", 0.2522]], "relaxed_in": "r²SCAN", "starting_structure": "a calculated one from the Open Quantum Materials Database"}, "ground_state": {"method": "r²SCAN", "program": "dft", "energy_above_hull_meV_per_atom": 116, "magnetic_order": "none"}, "notes_on_the_results": {"notes": ["The plasma frequency is 4.38 eV in the ab plane and 2.15 along c, with a root mean square of 3.79. On their own k-mesh, these sums have 0.33 states per eV and atom at the Fermi level.", "The resistivity times λ is 15.0 × 10⁻¹⁶ Ω m² in the ab plane and 46.3 along c, with a harmonic mean of 19.3."]}, "run_times": {"this_property": ["r²SCAN single point with band energies, 2 runs (8 atoms, 432 k-points): 20 s (bands at 72 k-points) and 27 s (bands at 132 k-points) on 4 vCPUs (Intel Xeon).", "r²SCAN single point with band energies, 8 runs (8 atoms, 432 k-points): from 11 s (bands at 320 k-points) to 39 s (bands at 1,160 k-points) on 16 vCPUs, summing to 3.8 min.", "BoltzTraP2, band interpolation and Boltzmann transport, 5 runs (8 atoms, 5 bands): from 5 s (132 irreducible k-points) to 42 s (2,320 irreducible k-points) on 4 vCPUs (Intel Xeon), summing to 68 s.", "Together these used 68 vCPU-minutes."]}}